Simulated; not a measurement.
{"formula": "C12H7ClFN3", "space_group": "P-1", "property": "effective masses", "method": {"name": "r²SCAN+rVV10 without spin–orbit coupling or phonons, as the bare bands' conductivity masses, averaged over each edge's carriers at 300 K", "program": "The DFT code and BoltzTraP2 26.3.1"}, "notes": ["A carrier's mass is the harmonic mean over directions.", "The distance to the next band is the least at one k-point, among the states within 0.1 eV of the edge.", "A density-of-states mass gives the effective density of states at 300 K, and can lie under the conductivity mass where a band isn't parabolic.", "Values are capped at 50 mₑ. A heavier mass is only rough, and the interpolation's noise can make it far too light.", "Coordinates of k are in the reciprocal axes of the conventional cell.", "The remaining notes are on the crystal's structure and ground state.", "In a crystal of molecules, the gap in r²SCAN+rVV10 was typically 35 to 45% narrower than by G₀W₀ in our tests."], "caution": "Some of these results are doubtful; see the notes after them.", "structure": {"cell": {"a": 5.546, "b": 7.409, "c": 12.956, "alpha": 106.97, "beta": 89.47, "gamma": 101.39}, "sites": [["C", "2i", 0.0359, 0.2393, 0.114], ["C", "2i", 0.0616, 0.324, 0.7881], ["C", "2i", 0.0652, 0.836, 0.6127], ["C", "2i", 0.0791, 0.2382, 0.2244], ["C", "2i", 0.1091, 0.8383, 0.7184], ["C", "2i", 0.1194, 0.3032, 0.9648], ["C", "2i", 0.1692, 0.2429, 0.4343], ["C", "2i", 0.1839, 0.7715, 0.2099], ["C", "2i", 0.1823, 0.8306, 0.9496], ["C", "2i", 0.2158, 0.3619, 0.8772], ["C", "2i", 0.3142, 0.3155, 0.2751], ["C", "2i", 0.361, 0.3186, 0.3805], ["H", "2i", 0.1217, 0.3651, 0.7171], ["H", "2i", 0.2078, 0.8964, 0.5675], ["H", "2i", 0.2914, 0.9028, 0.7567], ["H", "2i", 0.3636, 0.9004, 0.9354], ["H", "2i", 0.4061, 0.4378, 0.8831], ["H", "2i", 0.4607, 0.3723, 0.2304], ["H", "2i", 0.5427, 0.3756, 0.4199], ["N", "2i", 0.1288, 0.7902, 0.0442], ["N", "2i", 0.2193, 0.3208, 0.0607], ["N", "2i", 0.2845, 0.8304, 0.1305], ["Cl", "2i", 0.3782, 0.8138, 0.3218], ["F", "2i", 0.2149, 0.2426, 0.5368]], "relaxed_in": "r²SCAN+rVV10", "starting_structure": "a measured one from the Crystallography Open Database"}, "values": {"electron_mass_mₑ": 6.8, "electron_masses_by_direction_mₑ": {"along a": 2.3, "at 19° from [011]": "over 50", "at 15° from [01−1]": "over 50"}, "electron_density_of_states_mass_mₑ": 8.7, "effective_density_of_conduction_states_at_300_K_per_cm3": 6.4e+20, "conduction_bottom_at": "near k = (0.5, −0.39, 0.19)", "distance_to_the_next_conduction_band_eV": 0.11, "hole_mass_mₑ": 30, "hole_masses_by_direction_mₑ": {"at 22° from a": 19, "at 7° from [11−1]": 31, "at 29° from the normal to the ac plane": "over 50"}, "hole_density_of_states_mass_mₑ": 12, "effective_density_of_valence_states_at_300_K_per_cm3": 1.1e+21, "valence_top_at": "zone-boundary point k = (0.5, −0.5, 0)", "distance_to_the_next_valence_band_eV": 0.1}, "ground_state": {"method": "r²SCAN+rVV10", "program": "dft", "energy_above_hull_meV_per_atom": 350, "magnetic_order": "none"}, "notes_on_the_results": {"notes": ["Electrons, whose edge lies at a point near k = (0.5, −0.39, 0.19): 2.29 mₑ along a, 260 at 19° from [011] and 310 at 15° from [01−1], with a harmonic mean of 6.76. Their density-of-states mass, with all bands and valleys, is 8.70 mₑ. At the edge's own wavevector, the next band lies 0.13 eV higher. Among the states within 0.1 eV of the edge, that vertical distance falls to about 0.11 eV.", "The valence band comes within 0.02 eV of its top at a point near k = (0.5, −0.39, 0.19) too.", "Holes, whose edge lies at the zone-boundary point k = (0.5, −0.5, 0): 18.6 mₑ at 22° from a, 30.7 at 7° from [11−1] and 80 at 29° from the normal to the ac plane, with a harmonic mean of 30.4. Their band comes within 0.02 eV of that edge at a point near k = (0.5, −0.39, 0.19), where the gap counts as direct. Their density-of-states mass, with all bands and valleys, is 12.2 mₑ. At the edge's own wavevector, the next band lies 0.21 eV lower. Among the states within 0.1 eV of the edge, that vertical distance falls to about 0.10 eV.", "HSE06 puts the conduction bottom at zone-boundary point k = (0.5, −0.5, 0), so the electrons' masses may differ from these.", "The remaining notes are on the crystal's structure and ground state.", "Its volume ends 7% smaller than in the measured structure from which it began. The calculation leaves out thermal and zero-point expansion."], "on_the_method": {"known_error": "We have no test on crystals of molecules or on bands as narrow as its electrons' and holes', whose masses depend strongly on the functional, and whose real carriers often hop as small polarons."}}, "run_times": {"this_property": ["r²SCAN+rVV10 single point with band energies, 5 runs (48 atoms, 24 k-points): from 9 s (bands at 1 k-point) to 52 s (bands at 320 k-points) on 16 vCPUs, summing to 2.2 min.", "BoltzTraP2, band interpolation and Boltzmann transport (48 atoms, 5 bands, 256 irreducible k-points): 4 s on 4 vCPUs (AMD EPYC).", "Together these used 36 vCPU-minutes."]}}